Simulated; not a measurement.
{"formula": "NiFeF4", "space_group": "Pnc2", "property": "magnetic ordering temperature, exchange couplings and magnons", "method": {"name": "r²SCAN+U (U = 2.4 eV on Ni and 2.5 eV on Fe) fit to collinear orders' energies, with a classical Monte Carlo", "program": "The DFT code and UppASD 6.0.2", "known_error": "On oxides and fluorides with a U it was mostly too low, and came within a quarter of the measured ordering temperature for 7 of 9 in our first test but only 1 of 11 in a second, where it gave 0.1 to 2 times the measured one, and it was far too high for a ferromagnetic iodide."}, "notes": ["The couplings are from the energies of collinear orders, with the relaxed crystal held. 12 runs were made, in cells of up to 24 atoms. The k-meshes have 36 to 72 points.", "The magnons are from linear spin-wave theory without anisotropy.", "The Curie–Weiss temperature is much rougher than an ordering temperature, and can have the wrong sign where couplings compete.", "A coupling's neighbours are the number of such pairs that an atom of its first site has, on average.", "With a U the couplings and magnons may still be too strong. Classical spins order too low, which can hide that in the temperature.", "The remaining notes are on the crystal's structure and ground state.", "In our tests on five chlorides and bromides, the gap in r²SCAN with a U was up to 1.5 eV too narrow. We have tested no fluoride, whose gap may be several eV too narrow.", "r²SCAN+U can choose the wrong magnetic order, or give one to a crystal that really has none."], "values": {"neel_temperature_K": 51, "mean_field_temperature_K": 68, "curie_weiss_temperature_K": -63, "model_keeps_the_order": true, "magnon_bandwidth_meV": 17, "fastest_magnon_speed_km_per_s": 3.8, "slowest_magnon_speed_km_per_s": 2.9, "mean_spins_with_what_they_induce_μB": {"Ni": 2.0, "Fe": 4.0}, "chief_couplings": [{"pair": "Ni–Fe", "distance_Å": 3.15, "neighbours": 2, "spins": "parallel", "J_meV": -0.04}, {"pair": "Ni–Fe", "distance_Å": 3.69, "neighbours": 2, "spins": "opposed", "J_meV": -3.29}, {"pair": "Ni–Fe", "distance_Å": 3.69, "neighbours": 2, "spins": "opposed", "J_meV": -0.67}, {"pair": "Ni–Ni", "distance_Å": 3.66, "neighbours": 4, "spins": "opposed", "J_meV": -2.39}, {"pair": "Fe–Fe", "distance_Å": 3.66, "neighbours": 4, "spins": "opposed", "J_meV": -2.47}]}, "structure": {"cell": {"a": 5.28, "b": 4.678, "c": 5.623}, "sites": [["Ni", "2a", 0, 0, 0], ["Fe", "2b", 0.5, 0, 0.3046], ["F", "4c", 0.1608, 0.2384, 0.2615], ["F", "4c", 0.3244, 0.7233, 0.5277]], "relaxed_in": "r²SCAN+U (U = 2.4 eV on Ni and 2.5 eV on Fe)", "starting_structure": "a calculated one from the Alexandria database"}, "ground_state": {"method": "r²SCAN+U", "program": "dft", "energy_above_hull_meV_per_atom": 19, "magnetic_order": "antiferromagnetic"}, "notes_on_the_results": {"notes": ["They are fitted to E = −Σ J e·e over pairs of unit vectors, so a positive J favours parallel spins. There are 7 couplings, out to 4.7 Å, which take in those of longer bonds. Of the couplings, 2 are too small to tell from none, and taken as none. The fit misses the energies by 0.00 meV per spin, where those energies span 18 meV per spin.", "All of one atom's couplings add up to: Ni +17.4, Fe +17.7 meV. In such a sum each counts as positive where it favours this order. In the model, parallel spins lie 18 meV per spin above this order, with the structure held.", "In the model this order is stable against every small turn, so no spiral, canting or other order lies lower.", "With the same couplings, quantum spins that all had one S would have mean-field and Curie–Weiss temperatures (S + 1)/S times as large as these classical ones. But the model's moments differ in size, and if the real spins do too, no such factor holds.", "The remaining notes are on the crystal's structure and ground state.", "Another structure of this formula, one built by analogy with a form of NaMnF₄, in space group P2_1/c, lies 18 meV per atom below the crystal."]}, "run_times": {"this_property": ["r²SCAN+U single point, 10 runs (spin-polarised): from 15 s (12 atoms, 72 k-points) to 57 s (24 atoms, 36 k-points) on 4 vCPUs (AMD EPYC), summing to 4.7 min.", "r²SCAN+U single point, 2 runs (24 atoms, 36 k-points, spin-polarised): 29 to 34 s each on 16 vCPUs (AMD EPYC).", "UppASD, classical Heisenberg Monte Carlo temperature scan with the model's ground state and spin waves (4 spins and 20 couplings per cell, supercells of some thousands of spins): 20 s on 16 vCPUs (AMD EPYC).", "Together these used 41 vCPU-minutes."]}}